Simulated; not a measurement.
{"material": "amorphous B₆₆C₃₄ at 2.895 g/cm³", "family": "covalent amorphous films", "design": {"base": "B", "second": "C", "second_percent": 34, "third": null, "third_percent": 0, "fourth": null, "fourth_percent": 0, "packing": 105}, "nominal_atomic_percent": {"B": 66.0, "C": 34.0}, "method": "One cell of this glass, which learned potentials quenched from the melt and DFT then relaxed. One cell's values scatter about the glass's. Springs hindered gas molecules from forming while it was hot, and where there is Si they also hinder any O from bonding to C or H. The density is an input. So fast a quench leaves far more dangling bonds than a real film has, and the composition may really crystallise or unmix. VASP then calculated the cells in r²SCAN+rVV10 at one k-point, without spin. A cell counts as relaxed if no force is over 0.15 eV/Å. A learned potential proposes how the ions follow a strain or a field, and directions in which it slides are pinned. That can leave one cell's modulus a fifth too high. The moduli are Voigt's averages, an upper bound. Neighbours are counted within 0.4 Å of the sum of their covalent radii but not across four-membered rings, and their means are over the atoms other than hydrogen. The mean bond length averages each kind of bond's median, and leaves out bonds to hydrogen. The formation energy is from the elements' crystals and molecules, whose runs had their own cutoff and k-meshes, with no correction. The electrons' responses are plain r²SCAN's. The spectrum is of independent electrons on a finer mesh, with the empty bands raised by HSE06's shift. The index is at 633 nm, from ε∞ in a finite field, with that spectrum's dispersion. A defect's absorption can pull a cell's index below √ε∞.", "check_against_measurements": {"summary": "Against measurements on deposited films, at their measured densities, this method's mean error, and its root-mean-square error in a change, were: Young's modulus 15% high and 31% (9 cases, and 4 with no value); index 31% high and 76% (10 cases, and 7 with no value); dielectric constant κ 4% low and 23% (13 cases, and 1 with no value). Over amorphous materials of all sorts, they were 1% high and 2% for 50 bond lengths, and 1% high and 13% for 53 coordination numbers. The index did no better than predicting no change. No formation energy or thermal conductivity was compared.", "properties": {"Young's modulus": {"bar": "missed, with an error in a change of 31%, against a bar of 22% and 143% for predicting no change", "least_change_taken_as_resolved": "37%"}, "dielectric constant κ": {"bar": "missed, with an error in a change of 23%, against a bar of 15% and 40% for predicting no change", "least_change_taken_as_resolved": "27%"}, "mean bond length": {"bar": "missed, with an error in a change of 2.7% among films, against a bar of 2% and 22% for predicting no change", "least_change_taken_as_resolved": "4%"}, "mean coordination number": {"bar": "missed, with an error in a change of 13% (15% among films), against a bar of 10% and 69% for predicting no change", "least_change_taken_as_resolved": "17%"}}, "failed": {"refractive index": "an error in a change of 76%, against a bar of 3.5% and 18% for predicting no change"}}, "doubts": ["Its gap in r²SCAN is under 0.25 eV on the spectrum's finer mesh, and defect levels often inflate such a cell's ε∞, which here is 18.3."], "atoms_in_the_cell": {"B": 66, "C": 34}, "density_g_per_cm3": 2.895, "mean_coordination": 5.08, "mean_bond_length_angstrom": 1.681, "formation_energy_ev_per_atom": 0.339, "pressure_gpa": 19.815, "electronic_dielectric_constant": 18.281, "hse06_gap_between_levels_at_gamma_ev": 1.071, "failures": ["It gave no elastic constants. The learned potential, which proposes the ions' moves, kept sliding into other minima."], "structure_from_the_learned_potential": {"cubic_cell_side_angstrom": 8.633, "positions_angstrom": {"B": [[4.874, 3.82, 1.75], [4.691, 5.586, 6.671], [8.052, 3.334, 7.4], [3.111, 4.812, 6.551], [1.265, 6.459, 1.681], [6.649, 2.265, 3.725], [4.728, 2.128, 2.172], [0.716, 3.059, 2.559], [0.741, 1.049, 6.795], [2.061, 6.369, 4.133], [0.266, 8.23, 5.778], [2.745, 7.628, 7.24], [6.517, 0.327, 8.02], [1.914, 6.081, 6.758], [3.139, 2.136, 7.134], [8.517, 0.611, 2.642], [7.804, 1.894, 5.045], [2.173, 1.953, 4.507], [7.419, 0.223, 4.874], [6.052, 0.049, 5.897], [3.207, 1.158, 8.548], [3.428, 6.148, 7.688], [0.266, 7.504, 0.816], [5.735, 8.619, 2.892], [3.168, 1.602, 1.677], [2.175, 7.868, 1.303], [0.894, 5.102, 0.344], [5.388, 6.264, 5.165], [4.743, 2.094, 7.98], [4.468, 7.34, 6.984], [0.925, 2.653, 0.342], [4.316, 2.109, 4.481], [1.537, 0.513, 3.535], [3.065, 4.407, 4.655], [6.651, 6.97, 3.373], [3.323, 1.169, 5.685], [4.911, 3.865, 8.513], [3.649, 7.922, 2.78], [4.793, 7.304, 3.895], [0.983, 8.265, 7.535], [0.976, 0.963, 8.632], [0.173, 7.454, 3.518], [4.595, 5.473, 3.768], [5.626, 2.639, 0.786], [6.939, 2.445, 6.524], [2.146, 7.478, 5.61], [8.479, 4.798, 6.671], [6.837, 3.982, 3.324], [3.421, 3.148, 2.434], [0.551, 1.904, 3.706], [7.215, 7.333, 7.434], [3.113, 3.706, 7.79], [0.285, 4.783, 3.586], [2.941, 6.327, 1.749], [6.863, 4.196, 6.659], [5.543, 8.585, 0.996], [5.614, 7.553, 8.171], [2.037, 3.043, 1.552], [6.607, 3.439, 5.027], [0.754, 2.804, 5.394], [3.451, 4.393, 0.831], [7.592, 4.967, 5.175], [5.29, 6.568, 0.91], [4.63, 2.157, 6.192], [7.121, 5.694, 0.908], [7.642, 2.555, 2.439]], "C": [[1.953, 1.837, 6.131], [3.116, 3.075, 3.951], [3.431, 6.438, 3.279], [5.104, 3.399, 5.376], [7.455, 8.361, 3.397], [5.888, 1.368, 6.897], [1.978, 3.914, 0.22], [7.399, 7.51, 5.838], [0.604, 5.819, 7.561], [5.626, 4.806, 2.745], [7.118, 2.285, 0.948], [6.248, 6.091, 2.129], [4.808, 7.842, 5.413], [0.033, 7.139, 7.981], [8.191, 4.065, 2.421], [5.352, 1.481, 3.442], [8.412, 2.146, 6.479], [7.277, 0.878, 0.567], [3.826, 5.972, 0.584], [2.638, 0.323, 2.412], [8.506, 0.339, 1.113], [2.335, 8.498, 8.513], [0.615, 4.398, 5.161], [6.932, 6.382, 4.923], [8.092, 3.233, 0.261], [3.462, 8.273, 5.916], [1.91, 5.173, 5.323], [4.439, 4.735, 5.32], [5.769, 4.908, 7.554], [0.835, 6.126, 3.154], [4.565, 1.239, 0.787], [1.207, 7.992, 4.563], [6.373, 6.124, 8.248], [8.138, 4.543, 1.014]]}}, "structure_relaxed_by_dft": {"cubic_cell_side_angstrom": 8.633, "positions_angstrom": {"B": [[4.854, 3.792, 1.714], [4.667, 5.549, 6.689], [8.054, 3.366, 7.403], [3.014, 4.869, 6.46], [1.304, 6.41, 1.626], [6.696, 2.244, 3.75], [4.746, 2.103, 2.165], [0.754, 2.988, 2.501], [0.773, 1.136, 6.909], [2.05, 6.445, 4.109], [0.203, 8.257, 5.787], [2.73, 7.614, 7.236], [6.522, 0.286, 8.044], [1.866, 6.164, 6.763], [3.242, 2.166, 7.19], [8.469, 0.712, 2.671], [7.817, 1.872, 5.094], [2.19, 1.986, 4.532], [7.429, 0.246, 4.891], [6.054, 0.086, 5.841], [3.227, 1.169, 8.565], [3.431, 6.138, 7.669], [0.314, 7.554, 0.835], [5.748, 8.598, 2.92], [3.198, 1.571, 1.697], [2.156, 7.865, 1.282], [0.91, 5.176, 0.407], [5.407, 6.212, 5.15], [4.793, 1.95, 7.982], [4.462, 7.344, 6.992], [0.903, 2.624, 0.337], [4.359, 2.146, 4.482], [1.589, 0.535, 3.574], [3.07, 4.455, 4.657], [6.672, 6.949, 3.375], [3.356, 1.186, 5.69], [4.946, 3.854, 8.548], [3.798, 7.971, 2.751], [4.824, 7.274, 3.914], [0.865, 8.303, 7.57], [0.964, 0.96, 0.054], [0.099, 7.412, 3.605], [4.591, 5.446, 3.742], [5.617, 2.603, 0.757], [6.948, 2.454, 6.575], [2.188, 7.515, 5.559], [8.476, 4.814, 6.676], [6.868, 3.946, 3.312], [3.405, 3.139, 2.427], [0.638, 1.926, 3.72], [7.192, 7.285, 7.459], [2.716, 3.694, 7.531], [0.233, 4.826, 3.579], [2.954, 6.284, 1.718], [6.854, 4.205, 6.653], [5.526, 8.54, 1.054], [5.594, 7.541, 8.187], [2.092, 2.957, 1.448], [6.633, 3.438, 5.018], [0.76, 2.841, 5.331], [3.377, 4.356, 0.894], [7.58, 4.981, 5.22], [5.279, 6.572, 0.926], [4.68, 2.185, 6.201], [7.076, 5.623, 0.886], [7.595, 2.552, 2.409]], "C": [[2.01, 1.845, 6.2], [3.112, 3.112, 3.96], [3.452, 6.48, 3.282], [5.103, 3.398, 5.347], [7.463, 8.368, 3.417], [5.918, 1.339, 6.907], [1.941, 3.923, 0.168], [7.389, 7.527, 5.868], [0.601, 5.839, 7.581], [5.635, 4.765, 2.729], [7.103, 2.272, 0.929], [6.235, 6.078, 2.128], [4.843, 7.822, 5.418], [8.613, 7.134, 8.051], [8.252, 4.035, 2.406], [5.38, 1.475, 3.441], [8.457, 2.191, 6.468], [7.255, 0.838, 0.592], [3.839, 5.961, 0.564], [2.659, 0.274, 2.409], [8.52, 0.354, 1.164], [2.344, 8.51, 8.505], [0.609, 4.444, 5.137], [6.945, 6.377, 4.925], [8.092, 3.215, 0.254], [3.488, 8.274, 5.89], [1.895, 5.266, 5.283], [4.475, 4.756, 5.303], [5.727, 4.853, 7.555], [0.793, 6.166, 3.129], [4.585, 1.177, 0.809], [1.177, 8.016, 4.572], [6.358, 6.089, 8.223], [8.138, 4.545, 0.995]]}}, "run_times": ["melt and quenches on learned NEPs in LAMMPS, and an anneal on PET-MAD-S 1.6, 6 runs (100 atoms): 6,248 to 6,517 s each on 4 vCPUs (AMD EPYC).", "r²SCAN+rVV10 relaxation in VASP, 6 runs (100 atoms): 391 to 756 s each on 16 vCPUs (AMD EPYC).", "r²SCAN response to a field in VASP, with no result, 2 runs: 2,272 to 2,503 s each on 16 vCPUs (AMD EPYC).", "r²SCAN+rVV10 elastic constants in VASP, with no result, 2 runs: 192 to 501 s each on 16 vCPUs (AMD EPYC, Intel Xeon).", "HSE06 levels in VASP, 4 runs (100 atoms): 36 to 59 s each on 16 vCPUs (AMD EPYC, Intel Xeon).", "r²SCAN optical spectrum in VASP, 4 runs (100 atoms): 142 to 250 s each on 16 vCPUs (AMD EPYC).", "r²SCAN response to a field in VASP, 2 runs (100 atoms): 717 to 2,289 s each on 16 vCPUs (AMD EPYC).", "r²SCAN+rVV10 force constants in VASP (100 atoms): 550 s on 16 vCPUs (AMD EPYC).", "a step, with no result: 5,217 s on 16 vCPUs (AMD EPYC).", "r²SCAN+rVV10 elastic constants in VASP, 4 runs (100 atoms): 821 to 1,207 s each on 16 vCPUs (AMD EPYC)."]}